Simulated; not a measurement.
{"formula": "Eu3AuO6", "space_group": "P-1", "property": "a calculation that gave no result", "of": {"calculation": "magnetocrystalline anisotropy", "settings": {"functional": "r2SCAN", "self-consistent": true}}, "method": {"name": "magnetocrystalline anisotropy, for the crystal as relaxed in r²SCAN", "program": "dft"}, "notes": ["The remaining notes are on the crystal's structure and ground state.", "r²SCAN puts Eu's filled 4f levels too high, which narrows the gap of a compound of divalent Eu or closes it, and its volume can be 5% too small. It also binds trivalent Eu too weakly, by about 0.6 eV for each Eu atom beyond its usual error, in our test against measurement.", "Beside the open 4f shell of trivalent Ce, Eu or Yb, the gap in r²SCAN usually opens at the 4f levels, and was 4 to 8 times too narrow in our tests on five oxides.", "r²SCAN can choose the wrong magnetic order, or give one to a crystal that really has none."], "caution": "The crystal's structure or ground state is in some doubt; see the notes after the results.", "structure": {"cell": {"a": 3.732, "b": 5.598, "c": 7.016, "alpha": 91.1, "beta": 103.29, "gamma": 90.82}, "sites": [["Eu", "1a", 0, 0, 0], ["Eu", "2i", 0.3867, 0.4741, 0.7313], ["Au", "1b", 0, 0, 0.5], ["O", "2i", 0.1269, 0.7884, 0.2943], ["O", "2i", 0.16, 0.2976, 0.3833], ["O", "2i", 0.4859, 0.7456, 0.9801]], "relaxed_in": "r²SCAN", "starting_structure": "a measured one from the Crystallography Open Database"}, "ground_state": {"method": "r²SCAN", "program": "dft", "energy_above_hull_meV_per_atom": 0, "magnetic_order": "ferromagnetic"}, "notes_on_the_results": {"notes": ["The anisotropy is not settled, since the spins' response to spin–orbit coupling comes out unstable. An unstable response may be the method's fault, or the calculated collinear order may be no minimum.", "The remaining notes are on the crystal's structure and ground state.", "Its Eu has a moment of about 6 μB, which marks it as trivalent, or nearly so. The real trivalent ion has no moment in its ground state, since its orbital moment, which is left out here, cancels its spin. r²SCAN also puts its one empty majority-spin 4f level at or just above the Fermi level, which closes any real gap or makes it far too narrow."]}, "run_times": {"this_calculation": ["r²SCAN single point with force-theorem magnetic anisotropy, stopped by an error, 3 runs (10 atoms, 108 k-points, spin-polarised): 41 s to 2.0 min each on 16 vCPUs (AMD EPYC), summing to 3.4 min."]}}